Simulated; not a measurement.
{"formula": "Ca2ZnSi3", "space_group": "Fmmm", "property": "surface energy and work function", "of": {"face": "(0 0 1)", "terminations": ["2 Ca, with ZnSi at 1.18 Å beneath it as cut", "ZnSi, with 2 Si at 1.17 Å beneath it as cut"]}, "method": {"name": "r²SCAN on a slab", "program": "dft", "known_error": "In our r²SCAN tests, work functions were 0.2 eV too low on average and up to 0.7 (37 faces of 16 crystals), and five elements' mean surface energies within 21% of measurement; compounds' are untested."}, "notes": ["The surface stress is rough: in our test on one face of a metal, it went from 0.8 to 1.9 N/m with the mesh and the thickness.", "The cut breaks 22.6 Ca–Si (3.20 Å), 11.3 Ca–Zn (3.20 Å) and 5.7 Zn–Si (2.35 Å) bonds per nm², for the two new faces together.", "The slab's two sides differ, so its energy and stress are their means, and any pair of numbers is in the order of the terminations.", "The slab is bare and stoichiometric. A learned potential (PET-OMat) chose its cut and starting positions, from which r²SCAN relaxed it, with its middle held. A reconstruction may have been missed, and no other thickness was tried."], "caution": "The crystal's structure or ground state is in some doubt; see the notes after the results.", "structure": {"cell": {"a": 8.11, "b": 8.718, "c": 14.036}, "sites": [["Ca", "8f", 0.25, 0.25, 0.25], ["Ca", "8h", 0, 0.2449, 0], ["Zn", "8i", 0, 0, 0.3336], ["Si", "8i", 0, 0, 0.1659], ["Si", "16n", 0.2491, 0, 0.4169]], "relaxed_in": "r²SCAN", "starting_structure": "a calculated one, made by putting other elements into a structure from the Materials Project or the Crystallography Open Database and relaxing it with the learned potential PET-OMat", "slab": {"atoms": 24, "thickness_A": 14.0, "surface_cell": {"a": 5.95, "b": 5.95, "gamma": 94.1}}}, "values": {"mean_surface_energy_J_per_m2": 1.15, "work_function_eV": [2.14, 4.34], "mean_tensile_surface_stress_averaged_over_directions_N_per_m": 0.4, "outer_atoms_move_out_from_slab_middle_A": [{"Ca": -0.21}, {"Si": 0.2, "Zn": -0.33}]}, "ground_state": {"method": "r²SCAN", "program": "dft", "energy_above_hull_meV_per_atom": 0, "magnetic_order": "none"}, "notes_on_the_results": {"notes": ["Another cut of this face gives 1.11 J/m².", "Another cut of this face gives 1.1 J/m².", "The remaining notes are on the crystal's structure and ground state.", "Learned potentials relaxed some other structures of this formula and put them higher, and DFT didn't calculate them, so one may still be lower."]}, "run_times": {"this_property": ["The learned potential PET-OMat, first guess at the structure, which DFT may not use (12 atoms): 8 s on 4 vCPUs (Intel Xeon).", "The learned potential PET-OMat, screening and relaxations of candidate slabs, 3 runs (at most 112 atoms): from 50 s (1 face) to 4.9 min (13 faces) on 16 vCPUs (AMD EPYC), summing to 6.8 min.", "r²SCAN relaxation in a fixed cell, 8 runs (cell with vacuum): from 39 s (48 atoms, 25 k-points, 4 steps) to 87 s (48 atoms, 25 k-points, 6 steps) on 16 vCPUs (Intel Xeon), summing to 8.8 min.", "r²SCAN single point, 11 runs: from 18 s (12 atoms, 10×10×10 k-mesh) to 92 s (48 atoms, 49 k-points, cell with vacuum) on 16 vCPUs, summing to 8.8 min.", "r²SCAN single point (12 atoms, 840 k-points): 2.3 min on 4 vCPUs (Intel Xeon).", "Together these used 6.7 vCPU-hours.", "These runs were for 8 cuts of its faces together."]}}